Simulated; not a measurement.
{"formula": "Ba2CdBiP", "space_group": "P2_1/m", "property": "orbital make-up of the electronic states", "method": {"name": "r²SCAN+rVV10, with Löwdin's projections of the states", "program": "our DFT code", "known_error": "In our tests on 61 crystals, our DFT code and VASP agreed within 0.05 eV on a centre and 1 point on a share nine times in ten, but another choice of orbitals often changes a share by 10 to 60% of itself, and typically moves a centre by 0.1 eV, or by 0.3 for an early metal's d and 0.7 for a metal's p."}, "notes": ["Our DFT code projects the states on free atoms' orbitals, made orthogonal by Löwdin's method, and our own script averages over energy, so counts and shares are approximate.", "A shell's centre is the mean energy of the middle 80% of its filled states, over all its element's atoms, and its marks are the means around their 10% and 90% points. Its count includes its share of the bonds, so a formally empty shell has one too.", "In our tests against measurement (in arXiv:1505.05245 and arXiv:2007.11150), r²SCAN put the d states of Zn and Cd 1.6 to 3.2 eV too high.", "Energies are from the valence-band top, and states are counted down to −17 eV. A shell may have gaps between its marks, so its centre is a mean and needn't be a level. Weight in a distant band can pull a mark far out, and the centre too.", "The shares of the highest filled and the lowest empty state are means over any states that are degenerate with them. Those within 0.3 eV can differ, since a flatter band nearby can outweigh that state.", "The rest of the states lies in shells that aren't named, such as most elements' outer s, or in no orbital, as between the atoms. Most metals' empty p shells aren't projected on, so their neighbours' counts and shares take in part of that weight.", "The empty d shell of Ba is projected on for the shares, and not for the counts.", "The d shell of Ba is wide enough to take in part of the neighbours' states, so its weight in the filled states can be too high.", "These states are calculated without spin–orbit coupling, which would split Ba 5p and Bi 6p.", "The remaining notes are on the crystal's structure and ground state.", "Without spin–orbit coupling, the gap in r²SCAN+rVV10 of a compound of Pb, Bi or Po can be far wider than the real one, as it is in PbTe and Bi₂Te₃.", "With spin–orbit coupling a gap in r²SCAN+rVV10 is usually too narrow, so it needn't be nearer the real one than the gap without."], "structure": {"cell": {"a": 8.071, "b": 4.766, "c": 9.844, "beta": 105.96}, "sites": [["Ba", "2e", 0.1803, 0.25, 0.391], ["Ba", "2e", 0.227, 0.25, 0.9716], ["Cd", "2e", 0.5221, 0.25, 0.7315], ["Bi", "2e", 0.69, 0.25, 0.3047], ["P", "2e", 0.8391, 0.25, 0.8259]], "relaxed_in": "r²SCAN+rVV10", "starting_structure": "a calculated one from the Alexandria database"}, "values": {"filled_shells": {"Ba 5p": {"electrons_per_atom": 6.0, "centre_eV": -13.6, "lower_mark_eV": -13.9, "upper_mark_eV": -13.2}, "Cd 4d": {"electrons_per_atom": 10.0, "centre_eV": -9.03, "lower_mark_eV": -9.7, "upper_mark_eV": -8.5}, "Bi 6s": {"electrons_per_atom": 1.9, "centre_eV": -10.42, "lower_mark_eV": -10.7, "upper_mark_eV": -8.1}, "Bi 6p": {"electrons_per_atom": 4.7, "centre_eV": -1.63, "lower_mark_eV": -3.7, "upper_mark_eV": -0.8}, "P 3p": {"electrons_per_atom": 4.9, "centre_eV": -1.53, "lower_mark_eV": -3.7, "upper_mark_eV": -0.8}}, "shares_within_0.3_eV_of_the_valence_band_top_percent": {"Bi 6p": 55, "P 3p": 30, "Ba 5d": 7, "Cd 4d": 2, "the rest": 5}, "shares_within_0.3_eV_of_the_conduction_band_bottom_percent": {"Ba 5d": 74, "P 3p": 3, "Bi 6p": 3, "the rest": 19}, "shares_of_the_highest_filled_state_percent": {"Bi 6p": 59, "P 3p": 33, "Cd 4d": 2, "Ba 5d": 1, "the rest": 5}, "shares_of_the_lowest_empty_state_percent": {"Ba 5d": 77, "P 3p": 2, "Bi 6p": 1, "the rest": 20}}, "ground_state": {"method": "r²SCAN+rVV10", "program": "our DFT code", "energy_above_hull_meV_per_atom": 18, "magnetic_order": "none"}, "notes_on_the_results": {"notes": ["The highest energy at which Ba 5p holds most of the states is −13.26 eV, and the next band begins 2.40 eV above that."]}, "run_times": {"this_property": ["Our DFT code, r²SCAN+rVV10 single point with density of states, 2 runs (10 atoms, 72 k-points, 504-point k-mesh for the density of states): 43 to 53 s each on 16 vCPUs (Intel Xeon).", "Of these, the runs added for the analysis of the shells (methods run: r²SCAN+rVV10) used 14 vCPU-minutes.", "Of these, the runs added for the analysis of the band edges (methods run: r²SCAN+rVV10) used 11 vCPU-minutes.", "A calculation may also rest on runs that weren't added for it."]}}